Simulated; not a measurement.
{"formula": "Li3Rh2Ga3", "space_group": "R3m", "property": "orbital make-up of the electronic states", "method": {"name": "r²SCAN, with Löwdin's projections of the states", "program": "our DFT code", "known_error": "In our tests on 61 crystals, our DFT code and VASP agreed within 0.05 eV on a centre and 1 point on a share nine times in ten, but another choice of orbitals often changes a share by 10 to 60% of itself, and typically moves a centre by 0.1 eV, or by 0.3 for an early metal's d and 0.7 for a metal's p."}, "notes": ["Our DFT code projects the states on free atoms' orbitals, made orthogonal by Löwdin's method, and our own script averages over energy, so counts and shares are approximate.", "A shell's centre is the mean energy of the middle 80% of its filled states, over all its element's atoms, and its marks are the means around their 10% and 90% points. Its count includes its share of the bonds, so a formally empty shell has one too.", "Energies are from the Fermi level, and states are counted down to −12 eV, or −17 for Ga 4s and Ga 4p. A shell may have gaps between its marks, so its centre is a mean and needn't be a level. Weight in a distant band can pull a mark far out, and the centre too.", "Densities of states are of both spins, and are converged to about 5%, except beside narrow peaks and in dips. Those at the Fermi level are averaged over about 0.1 eV, so beside a steep edge they take in its tail.", "The rest of the states lies in shells that aren't named, such as most elements' outer s, or in no orbital, as between the atoms. Most metals' empty p shells aren't projected on, so their neighbours' counts and shares take in part of that weight."], "structure": {"cell": {"a": 4.231, "c": 20.81}, "sites": [["Li", "3a", 0, 0, 0], ["Li", "3a", 0, 0, 0.1289], ["Li", "3a", 0, 0, 0.5001], ["Rh", "3a", 0, 0, 0.2559], ["Rh", "3a", 0, 0, 0.7451], ["Ga", "3a", 0, 0, 0.3799], ["Ga", "3a", 0, 0, 0.6223], ["Ga", "3a", 0, 0, 0.8706]], "relaxed_in": "r²SCAN", "starting_structure": "a calculated one from the Alexandria database"}, "values": {"filled_shells": {"Rh 4d": {"electrons_per_atom": 8.5, "centre_eV": -2.5, "lower_mark_eV": -4.3, "upper_mark_eV": -1.2}, "Ga 4s": {"electrons_per_atom": 1.2, "centre_eV": -6.89, "lower_mark_eV": -8.9, "upper_mark_eV": -3.2}, "Ga 4p": {"electrons_per_atom": 2.3, "centre_eV": -3.15, "lower_mark_eV": -6.7, "upper_mark_eV": -0.6}}, "states_at_the_fermi_level_per_eV_per_atom": 0.34, "mean_states_per_eV_per_atom_in_ranges_from_the_fermi_level": {"−1.5 to 0 eV": 0.37, "−0.3 to 0 eV": 0.37, "0 to 0.3 eV": 0.31, "0 to 1.5 eV": 0.29}, "shares_at_the_fermi_level_percent": {"Ga 4p": 46, "Rh 4d": 40, "Ga 4s": 5, "the rest": 9}, "states_at_the_fermi_level_per_eV_per_atom_of_its_element": {"Rh 4d": 0.55, "Ga 4s": 0.045, "Ga 4p": 0.42}}, "ground_state": {"method": "r²SCAN", "program": "our DFT code", "energy_above_hull_meV_per_atom": 0, "magnetic_order": "none"}, "notes_on_the_results": {"notes": ["Within 1.5 eV of the Fermi level the density of states, per eV and atom and averaged over about 0.1 eV, is highest (0.45) at the lower end of that range. Within 1.5 eV of the Fermi level it is lowest (0.25) at the upper end of that range."]}, "run_times": {"this_property": ["Our DFT code, r²SCAN single point with density of states (8 atoms, 10×10×10 k-mesh, 18×18×18 k-mesh for the density of states): 39 s on 16 vCPUs (Intel Xeon)."]}}